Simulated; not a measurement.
{"formula": "Er5Ga3", "space_group": "P6_3/mcm", "property": "magnetic ground state among collinear orders", "method": {"name": "r²SCAN", "program": "our DFT code", "known_error": "On metals with no moment on V to Ni or in an f shell in our tests, it told rightly whether a magnet has a net moment or is an antiferromagnet in 4 of 7, gave moments to 7 of 18 that have no magnetic order, and made weak magnets' moments several times too large. Its competing phases and elements may have used one too. Put on one zero, their energies agreed within 0.13 meV per atom in nine of ten, but about one magnetic run in fifty ended in another state."}, "notes": ["The moments are spins alone, and a site's is that within a sphere whose radius is about 0.4 of its atom's shortest bond.", "A label such as Er2 counts that element's sites, in the structure's order.", "The polarisation is averaged over about 0.1 eV.", "A real form can lie above another if it is made at high pressure or temperature. DFT can also misrank two forms, as r²SCAN puts rutile above anatase, and hcp Co above bcc.", "Er is calculated as trivalent, with its 4f electrons held in the core, so their moment and levels are left out. Its PAW file is pslibrary's, regenerated with an added f projector that was set by agreement with VASP."], "caution": "Some of these results are doubtful; see the notes after them.", "structure": {"cell": {"a": 8.491, "c": 6.454}, "sites": [["Er", "4d", "1/3", "2/3", 0], ["Er", "6g", 0.2538, 0, 0.25], ["Ga", "6g", 0.6068, 0, 0.25]], "relaxed_in": "r²SCAN", "starting_structure": "a measured one from the Crystallography Open Database"}, "values": {"magnetic_order_without_4f_moments": "ferromagnetic", "kind_of_order_is_decided_in_this_method": false, "net_moment_without_4f_moments_μB_per_formula_unit": 0.83, "magnetisation_without_4f_moments_T": 0.048, "site_moments_without_4f_moments_μB": {"Er2": 0.07}, "spin_polarisation_at_fermi_level_percent_without_4f_moments": 1, "list_of_orders": [{"order": "parallel spins", "energy_meV_per_magnetic_atom": 0}, {"order": "no moments", "energy_meV_per_magnetic_atom": 10.1}]}, "ground_state": {"method": "r²SCAN", "program": "our DFT code", "energy_above_hull_meV_per_atom": 32}, "notes_on_the_results": {"notes": ["By their coarse meshes of k-points, the list's energies can be several meV off.", "Its only moments lie outside the 4f shells of Er. The real crystal's order would be set by the 4f moments, which are left out.", "Another structure of this formula, one built by analogy with a form of Ho₅Ga₃, in space group P4/ncc, lies 20 meV per atom below the crystal.", "The magnetic order is undecided, since a rougher run with opposed spins, which are slight within the atomic spheres, ended near or below parallel spins and wasn't followed up. The values are for the lowest of the other states. DFT often gives a metal weak moments, outside its 4f shells, that the real one lacks, so this one's may not be real.", "No state is clearly lower than this one, of those found from eight collinear starts. The list's distances and energies, per magnetic atom, are from rougher runs with fewer k-points, on the structure relaxed from parallel spins. With the two compared states relaxed and with the full k-points, the best other state lies 8.1 meV per magnetic atom higher. Most of the moment lies outside the spheres of the atoms that count as magnetic, so these energies aren't couplings between those atoms' spins. One rougher run, whose opposed spins are slight within the atomic spheres, ended 2.9 meV per magnetic atom above parallel spins, and isn't counted among the other states. So their lead may be smaller. The atoms that count as magnetic here are 3/5 of the Er."]}}